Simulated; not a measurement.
{"formula": "Pd12Ag3Sb", "space_group": "P4/mmm", "property": "Mössbauer parameters", "of": {"nucleus": "121Sb"}, "method": {"name": "r²SCAN", "program": "dft", "known_error": "In our tests its isomer shifts missed 16 measured ones by 0.5 mm/s on average, and its quadrupole couplings missed 83 measured ones of various elements, three of them Sb's, by 10% in the median."}, "notes": ["The parameters are for atoms at rest. Velocities are for the γ ray of 37.13 keV. The coupling is eQVzz, for the ground level's tabulated quadrupole moment Q of −543 mb (Stone, IAEA, INDC(NDS)-0833, 2021).", "The hyperfine field rests on the calculated magnetic order, leaves out its orbital and dipolar parts, and isn't given as a value. At Sb in Pd₂MnSb it was 15% too large (Phys. Rev. C 13, OSTI 7362589).", "The isomer shift is against InSb, from the density at the nucleus by a straight line that is fitted to the measured shifts of 16 sites. In our tests that line put InSb itself at +0.47 mm/s, and not at zero. How well it ranks similar crystals hasn't been tested.", "Spin–orbit coupling is left out, which can move the gradients at and beside Sb. In our tests it moved some heavy elements' by next to nothing, and Bi's in Bi₂Se₃ by over half."], "caution": "Some of these results are doubtful; see the notes after them.", "values": {"sites": {"Sb": {"isomer_shift_mm_per_s": 0.81, "quadrupole_coupling_mm_per_s": 1.56, "Vzz_1e21_V_per_m2": -3.55, "asymmetry": 0, "Vzz_axis": "along c", "contact_hyperfine_field_T": null}}}, "structure": {"cell": {"a": 4, "c": 15.633}, "sites": [["Pd", "1a", 0, 0, 0], ["Pd", "1b", 0, 0, 0.5], ["Pd", "2g", 0, 0, 0.2484], ["Pd", "4i", 0, 0.5, 0.124], ["Pd", "4i", 0, 0.5, 0.3752], ["Ag", "1c", 0.5, 0.5, 0], ["Ag", "2h", 0.5, 0.5, 0.2486], ["Sb", "1d", 0.5, 0.5, 0.5]], "relaxed_in": "r²SCAN", "starting_structure": "a calculated one from the Alexandria database"}, "ground_state": {"method": "r²SCAN", "program": "dft", "energy_above_hull_meV_per_atom": 27, "magnetic_order": "ferromagnetic", "kind_of_order_is_decided_in_this_method": false}, "notes_on_the_results": {"notes": ["The run for the nuclei lost most of the crystal's weak moments, so its values aren't those of the magnetic state.", "At Sb the calculation gives a contact hyperfine field of zero.", "By Löwdin's projections, Sb's valence shell holds 1.60 s and 3.09 p electrons, of which the p orbital along the axis of Vzz holds 1.06 electrons, and the two across it 1.02 each on average. These counts move charge from anions to cations, so they compare only between sites with like neighbours, and to about 0.03 electron. In our tests an imbalance of under 0.2 electron followed the gradient poorly. In a few test crystals an s electron was worth about −19 mm/s of shift, and a p electron +1.", "The remaining notes are on the crystal's structure and ground state.", "The magnetic order is undecided, since the lowest states are too close to rank with confidence. DFT often gives a metal weak moments that the real one lacks, so this one's may not be real."]}, "run_times": {"this_property": ["r²SCAN single point with electric field gradients, 2 runs (16 atoms, spin-polarised): 1.9 min (392 k-points) and 2.7 min (726 k-points) on 16 vCPUs (Intel Xeon).", "r²SCAN single point (16 atoms, 864 k-points, spin-polarised): 4.6 min on 16 vCPUs (Intel Xeon).", "Together these used 2.5 vCPU-hours."]}}